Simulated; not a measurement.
{"formula": "Sc4Ag3Ga2", "space_group": "C2/m", "property": "electric field gradients and quadrupole couplings", "method": {"name": "r²SCAN", "program": "dft", "known_error": "In our tests on 74 crystals, none a known magnet or with a U, 83 quadrupole couplings lay typically 10% from the measured ones, but small ones can be far off, and in four salts with nearly degenerate d orbitals Fe's Mössbauer splittings were mostly 1.6 to 3 times too large."}, "notes": ["The gradients are for atoms at rest. Vzz is the tensor's principal value of largest size. A coupling is the size of eQVzz/h, for the isotope's tabulated quadrupole moment Q (Stone, IAEA, INDC(NDS)-0833, 2021). A site's number counts its element's sites in the structure's order.", "The gradients are those of the magnetic state, whose order, uneven filling of the orbitals or slight distortion can give a site a gradient or an asymmetry that the structure's symmetry forbids. Where it makes a site's atoms differ, the largest is given. An NQR line leaves out the hyperfine field of that order, which would split it.", "The remaining notes are on the crystal's structure and ground state.", "r²SCAN can give a metal moments that are too large, or that the real one lacks, and can choose the wrong order."], "values": {"sites": {"Sc1": {"Vzz_1e21_V_per_m2": -0.55, "asymmetry": 0.2, "isotope": "45Sc", "quadrupole_coupling_size_MHz": 2.93, "highest_NQR_line_MHz": 0.625}, "Sc2": {"Vzz_1e21_V_per_m2": 0.45, "asymmetry": 0.09, "isotope": "45Sc", "quadrupole_coupling_size_MHz": 2.42, "highest_NQR_line_MHz": 0.517}, "Ag1": {"Vzz_1e21_V_per_m2": -0.8, "asymmetry": 0.08}, "Ag2": {"Vzz_1e21_V_per_m2": -1.83, "asymmetry": 0.03}, "Ga": {"Vzz_1e21_V_per_m2": 4.88, "asymmetry": 0.0, "Vzz_axis": "along c (along its bonds to Ag and Sc)", "isotope": "69Ga", "quadrupole_coupling_size_MHz": 20.2, "highest_NQR_line_MHz": 10.1}}}, "structure": {"cell": {"a": 8.258, "b": 4.752, "c": 8.802, "beta": 90.45}, "sites": [["Sc", "4i", 0.0014, 0, 0.3268], ["Sc", "4i", 0.3339, 0, 0.1149], ["Ag", "2a", 0, 0, 0], ["Ag", "4i", 0.3336, 0, 0.4585], ["Ga", "4i", 0.3317, 0, 0.7746]], "relaxed_in": "r²SCAN", "starting_structure": "a calculated one from the Alexandria database"}, "ground_state": {"method": "r²SCAN", "program": "dft", "energy_above_hull_meV_per_atom": 107, "magnetic_order": "antiferromagnetic"}, "notes_on_the_results": {"notes": ["By Löwdin's projections, Ga's p orbital along the axis of Vzz holds 0.96 electrons, and the two across it 1.04 each on average. These counts move charge from anions to cations, so they compare only between sites with like neighbours, and to about 0.03 electron. In our tests an imbalance of under 0.2 electron followed the gradient poorly.", "At Sc1, Sc2, Ag1 and Ag2, a coarser mesh of k-points may change the gradient by up to a quarter, or by 0.04 × 10²¹ V/m² where it is small.", "The remaining notes are on the crystal's structure and ground state.", "The crystal's structure is within 0.1 Å of space group P-3m1."]}, "run_times": {"this_property": ["r²SCAN single point with electric field gradients, 2 runs (18 atoms, spin-polarised): 84 s (252 k-points) and 2.8 min (560 k-points) on 16 vCPUs (AMD EPYC).", "r²SCAN single point (18 atoms, 270 k-points, spin-polarised): 2.3 min on 16 vCPUs (AMD EPYC).", "Together these used 1.7 vCPU-hours."]}}